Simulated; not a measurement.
{"conductor": "MoP (WC type)", "boundary": "(33-61) twin boundary", "disorientation_deg": 63, "series": ["The resistance of grain boundaries in MoP (WC type): twins by 180° on planes through [1-100]", "The resistance of grain boundaries in MoP (WC type): twins by 180° about the boundary's normal", "The resistance of the (33-61) twin boundary in WC type conductors"], "method": "Landauer transmission at zero bias between two semi-infinite perfect crystals, from plane-wave PAW DFT in our DFT code, in r²SCAN, PBEsol and LAK (the meta-GGA of Lebeda, Aschebrock and Kümmel), all on one structure. The junction's potential comes from a slab of 178 atoms, with about 15 Å or more of each crystal, k-points that span 57 Å or more, Fermi–Dirac occupations at 300 K and no search for lower electronic states. Each crystal's potential comes from a bulk run of its own. The plane waves fade out smoothly around 450 eV in r²SCAN, 300 eV in PBEsol and 570 eV in LAK. The conductance per area, G, is averaged over the electrons' energies at 300 K, with the atoms at rest, and is summed over 497 inequivalent k-points in r²SCAN, which the program refined. With G₁ and G₂ the perfect crystals' ballistic conductances, the specific resistance is 1/G − (1/G₁ + 1/G₂)/2, a formula that takes the arriving electrons' directions to be randomised. 1 fΩ m² is 10⁻¹⁵ Ω m². In r²SCAN, PBEsol and LAK we left out the program's second self-consistent run, at 300 K and on refined k-points.", "structure_found_by": "The clean boundary is flat, ordered and at 0 K. 557 trials on interatomic potentials, ranked by the learned potential PET-MAD, proposed its forms, at the crystal's own composition. r²SCAN relaxed the best in a periodic bicrystal, whose boundaries are about 12 Å apart, and this is the lowest that ended soundly, or the simplest that ties with it. It was then set between two perfect crystals at r²SCAN's lattice, which were held at the offset of that bicrystal's grains, and r²SCAN relaxed the 18 Å between them again, in a slab with about 7 Å or more of each.", "tests": "On 15 ordered grain boundaries in 11 conductors, 25 Å of each crystal in the slab changed the resistance by at most 0.5%. Relaxing a region about 10 Å thicker around each of those boundaries changed its resistance by at most 2%. As a second code, SIESTA with TBtrans repeated 200 of our smaller ordered boundaries in PBEsol, on the same structures and by the same formula. Of those, 95 had a guest, and 183 were drawn at random. It gave no result on 2 more. Our DFT code's whole resistance differed from SIESTA's by a median 1.3%, and by at most 20%.", "lab_check": "We found no usable measurement of the resistance of a boundary or fault in such a compound. On elemental metals' clean boundaries this method missed its lab check, as in earlier studies, since real polycrystals resisted up to several times as much.", "results": {"r²SCAN": {"specific_resistance_fOhm_m2": 2.61, "conductance_per_fOhm_m2": 0.2348, "perfect_crystal's_ballistic_conductance_per_fOhm_m2": 0.606, "percent_of_channels_reflected": 61.2, "program's_estimate_of_the_k_sum's_error_in_the_conductance_percent": 0.8}, "PBEsol": {"specific_resistance_fOhm_m2": 2.43, "conductance_per_fOhm_m2": 0.2479, "perfect_crystal's_ballistic_conductance_per_fOhm_m2": 0.625, "percent_of_channels_reflected": 60.3, "program's_estimate_of_the_k_sum's_error_in_the_conductance_percent": 0.8}, "LAK": {"specific_resistance_fOhm_m2": 2.77, "conductance_per_fOhm_m2": 0.224, "perfect_crystal's_ballistic_conductance_per_fOhm_m2": 0.59, "percent_of_channels_reflected": 62.0, "program's_estimate_of_the_k_sum's_error_in_the_conductance_percent": 0.7}}, "range_across_methods_as_percent_of_their_mean": 12.9, "resistivity_that_one_such_boundary_across_a_line_every_10_nm_would_add_uOhm_cm": {"r²SCAN": 26.1, "PBEsol": 24.3, "LAK": 27.7}, "copper_calculated_likewise": {"boundary": "Σ5 (210)[001] symmetric tilt boundary", "specific_resistance_fOhm_m2": {"r²SCAN": 0.142, "PBEsol": 0.14, "LAK": 0.146}, "this_boundary's_over_that": {"r²SCAN": 18, "PBEsol": 17, "LAK": 19}}, "the_boundary": {"about": "In r²SCAN, for the clean boundary in the periodic bicrystal. A bond joins unlike atoms within 3.07 Å. An atom is disturbed if its neighbours lie, as a root mean square, over a tenth of the shortest bond from their places in either grain.", "lattice_constants_A": [3.235, 3.235, 3.181], "energy_J_m2": 1.977, "excess_volume_A3_per_A2": 0.3, "repeat's_area_A2": 54.2, "the_boundary's_plane_is": "no mirror or glide plane", "disturbed_atoms_per_nm2": 44.2, "net_bonds_missing_per_nm2": 9.2, "shortest_distances_A": {"bicrystal": {"Mo–Mo": 2.69, "Mo–P": 2.27, "P–P": 2.41}, "bulk": {"Mo–Mo": 3.18, "Mo–P": 2.45, "P–P": 3.18}}}, "its_electrons": {"method": "r²SCAN", "percent_reflected_at_0.15_eV_below_the_Fermi_level_at_it_and_0.15_eV_above": [63, 61, 61], "least_and_most_Bader_charge_e": {"between_the_crystals": {"Mo": [0.64, 0.83], "P": [-0.92, -0.64]}, "in_the_lower_crystal": {"Mo": 0.81, "P": -0.81}}}, "structure": {"repeat_in_the_plane_A": [[5.6036, 0.0, 0.0], [-2.8018, 9.68, 0.0]], "lower_crystal": {"fills_the_heights_below_A": 2.986, "vectors_A": [[5.6036, 0.0, 0.0], [-2.8018, 9.68, 0.0], [0.0, -3.1366, 0.5316]], "atoms_A": [["Mo", -0.335, 7.061, 4.182], ["P", -1.269, 5.763, 6.043]]}, "atoms_between_A": [["Mo", 2.465, 3.655, 3.124], ["P", 4.334, 2.083, 3.386], ["Mo", 2.468, 0.518, 3.649], ["P", 1.536, 8.63, 3.919], ["Mo", -0.333, 7.06, 4.169], ["P", 1.533, 5.496, 4.45], ["Mo", -0.336, 3.921, 4.708], ["P", 1.534, 2.351, 4.981], ["Mo", 5.266, 0.784, 5.25], ["P", -1.264, 8.906, 5.506], ["Mo", 2.47, 7.336, 5.785], ["P", -1.271, 5.764, 6.033], ["Mo", 2.462, 4.194, 6.309], ["P", 4.337, 2.62, 6.586], ["Mo", 2.47, 1.059, 6.845], ["P", 1.54, 9.171, 7.141], ["Mo", -0.332, 7.601, 7.351], ["P", 1.521, 6.045, 7.638], ["Mo", -0.344, 4.468, 7.9], ["P", 1.506, 2.88, 8.152], ["Mo", -0.353, 1.339, 8.476], ["P", -1.276, 9.445, 8.701], ["Mo", 2.512, 7.858, 8.987], ["P", -1.26, 6.283, 9.235], ["Mo", 2.464, 4.738, 9.429], ["P", 4.311, 3.219, 9.768], ["Mo", 2.494, 1.568, 9.972], ["Mo", -0.17, 8.101, 10.334], ["P", 4.433, -0.003, 10.449], ["P", 1.716, 6.492, 11.04], ["Mo", -0.362, 5.006, 11.118], ["P", 1.474, 3.419, 11.204], ["Mo", -0.509, 1.963, 11.632], ["P", -1.28, 7.834, 12.296], ["Mo", 0.367, 9.634, 12.6], ["P", 1.417, 1.51, 12.831], ["Mo", 3.147, 3.186, 13.037], ["P", 1.079, 4.757, 13.17], ["Mo", 3.062, 6.274, 13.481], ["P", 1.256, 7.846, 13.828], ["Mo", -2.452, 9.413, 14.072], ["P", 4.109, 1.342, 14.324], ["Mo", 0.348, 2.864, 14.601], ["P", 4.043, 4.492, 14.815], ["Mo", 0.302, 6.023, 15.148], ["P", -1.555, 7.567, 15.359], ["Mo", 0.341, 9.158, 15.658], ["P", 1.282, 1.042, 15.909], ["Mo", 3.141, 2.626, 16.166], ["P", 1.27, 4.192, 16.445], ["Mo", 3.126, 5.755, 16.703], ["P", 1.267, 7.326, 16.993], ["Mo", -2.463, 8.89, 17.233], ["P", 4.069, 0.78, 17.507], ["Mo", 0.336, 2.348, 17.768], ["P", 4.066, 3.912, 18.029], ["Mo", 0.331, 5.481, 18.309], ["P", -1.535, 7.056, 18.567], ["Mo", 0.334, 8.619, 18.854], ["P", 1.269, 0.512, 19.099], ["Mo", 3.14, 2.076, 19.371], ["P", 1.27, 3.643, 19.634], ["Mo", 3.139, 5.214, 19.893], ["P", 1.27, 6.78, 20.169], ["Mo", 3.138, 8.353, 20.423], ["P", 4.073, 0.239, 20.701]], "upper_crystal": {"fills_the_heights_above_A": 20.828, "vectors_A": [[-5.6036, 0.0, 0.0], [2.8018, -9.68, 0.0], [0.0, 3.1366, 0.5316]], "atoms_A": [["Mo", 3.136, 2.619, 16.176], ["P", 4.07, 3.917, 18.037]]}}, "run_times": ["r²SCAN relaxation between two leads, in our DFT code (118 atoms): 14 s on one H100.", "r²SCAN transmission in our DFT code (178 atoms): 221 s on one H100.", "PBEsol transmission in our DFT code (178 atoms): 158 s on one H100.", "LAK transmission in our DFT code (178 atoms): 262 s on one H100."]}